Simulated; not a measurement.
{"formula": "ZnCoTi(PO4)3", "space_group": "R3c", "property": "band gap", "method": {"name": "HSE06, without phonons or spin–orbit coupling", "program": "dft", "known_error": "In our tests on 44 magnetic insulators of 3d metals, HSE06 missed the measured gap, mostly an edge of absorption, by 0.7 eV on average, and was usually too wide."}, "notes": ["Excitations within a partly filled d shell can absorb light far below this gap.", "Coordinates of k are in the reciprocal axes of the conventional cell.", "The remaining notes are on the crystal's structure and ground state.", "r²SCAN+U can choose the wrong magnetic order, or give one to a crystal that really has none."], "structure": {"cell": {"a": 8.543, "c": 20.397}, "sites": [["Zn", "6a", 0, 0, -0.0002], ["Co", "6a", 0, 0, 0.1409], ["Ti", "6a", 0, 0, 0.3528], ["P", "18b", 0.0388, 0.3717, 0.412], ["O", "18b", 0.0035, 0.191, 0.8067], ["O", "18b", 0.0193, 0.1824, 0.4213], ["O", "18b", 0.1414, 0.4642, 0.3505], ["O", "18b", 0.1669, 0.4833, 0.7392]], "relaxed_in": "r²SCAN+U (U = 2.3 eV on Co and 1.4 eV on Ti)", "starting_structure": "a calculated one from the Alexandria database"}, "values": {"band_gap_eV": 3.07, "gap_type": "direct", "valence_top_at": "Γ", "conduction_bottom_at": "Γ", "least_direct_gap_eV": 3.07, "sizes_of_the_largest_moments_within_atomic_spheres_μB": {"Co": 3.13}}, "ground_state": {"method": "r²SCAN+U", "program": "dft", "energy_above_hull_meV_per_atom": 35, "band_gap_eV": 1.71, "magnetic_order": "antiferromagnetic", "kind_of_order_is_decided_in_this_method": false}, "notes_on_the_results": {"notes": ["The conduction bands are as low at the zone-boundary point k = (0.5, 0, 0.5), to within 0.01 eV."]}, "run_times": {"this_property": ["HSE06 single point with band energies (36 atoms, 16 k-points, bands at 2 k-points, spin-polarised): 1.7 min on 16 vCPUs (AMD EPYC)."]}}